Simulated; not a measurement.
{"formula": "NiF2", "space_group": "P4_2/mnm", "property": "phonon spectrum", "method": {"name": "harmonic phonons by finite displacements in r²SCAN+U", "program": "The DFT code for the forces and phonopy 4.13 for the interpolation, with our own scripts for the force constants and sums", "known_error": "In our tests of r²SCAN on magnetic insulators, mostly with a U, the highest optical frequency at Γ, without any longitudinal shift, was typically 1% from the measured one and at worst 35% (17 crystals), and the entropy, which lacks the spins' part, up to 22% too low (4)."}, "notes": ["The force constants are from frozen waves at 7 distinct wavevectors, on a superlattice that is at least 11 Å across.", "The LO–TO splitting is from Born charges and ε∞ found by perturbation theory with PBEsol+U, on the crystal as relaxed in PBEsol+U, with a U of 6.2 eV on Ni, so the longitudinal modes and the highest frequency are less sure than the rest.", "The optical frequencies at Γ are without the shift of the longitudinal modes.", "The sums over the modes are given whether or not the crystal survives to each temperature, and leave out anharmonicity, thermal expansion and the spins' part.", "An instability between the calculated wavevectors could be missed, as could a weak one to a uniform strain.", "The Debye temperature is that of a Debye spectrum with the same mean frequency, and can lie far from the usual one, which rests on the sound waves.", "The dispersion's lines are in the reciprocal axes of the conventional cell, and run from Γ up to the wave that doubles the primitive cell. A point with * is interpolated, which is least sure for the lowest branches, and can make a real mode imaginary. At ζ = 0 the longitudinal modes have their shift for that direction.", "The remaining notes are on the crystal's structure and ground state.", "In our tests on five chlorides and bromides, the gap in r²SCAN with a U was up to 1.5 eV too narrow. We have tested no fluoride, whose gap may be several eV too narrow.", "r²SCAN+U can choose the wrong magnetic order, or give one to a crystal that really has none."], "values": {"has_imaginary_modes": false, "highest_frequency_cm-1": 550, "optical_frequencies_at_gamma_cm-1": [61, 159, 224, 224, 259, 291, 291, 308, 308, 373, 396, 414, 445, 445, 537], "highest_longitudinal_frequency_at_gamma_cm-1": 550, "frequencies_at_zone_boundary_cm-1": {"M": [93, 93, 116, 116, 172, 172, 198, 198, 310, 310, 331, 331, 383, 383, 446, 446, 507, 507], "X": [105, 105, 123, 123, 181, 181, 215, 215, 284, 284, 318, 318, 379, 379, 432, 432, 545, 545], "A": [110, 110, 188, 188, 203, 203, 228, 228, 282, 282, 372, 372, 378, 378, 410, 410, 501, 501], "R": [145, 145, 178, 178, 182, 182, 216, 216, 318, 318, 342, 342, 382, 382, 446, 446, 483, 483], "Z": [167, 167, 188, 188, 194, 194, 204, 204, 289, 289, 370, 370, 396, 396, 409, 409, 497, 497]}, "dispersion_cm-1": {"(ζ, 0, 0)": {"ζ = 0": [0, 0, 0, 61, 159, 224, 245, 259, 291, 298, 308, 308, 373, 396, 414, 445, 537, 550], "ζ = 1/8*": [27, 41, 50, 72, 155, 222, 244, 252, 291, 294, 309, 311, 374, 394, 416, 443, 538, 550], "ζ = 1/4*": [54, 79, 90, 103, 143, 217, 236, 239, 287, 291, 310, 316, 376, 388, 421, 440, 541, 548], "ζ = 3/8*": [80, 110, 114, 126, 145, 209, 215, 228, 282, 288, 314, 319, 378, 383, 427, 436, 543, 547], "ζ = 1/2": [105, 105, 123, 123, 181, 181, 215, 215, 284, 284, 318, 318, 379, 379, 432, 432, 545, 545]}, "(ζ, ζ, 0)": {"ζ = 0": [0, 0, 0, 61, 159, 224, 245, 259, 291, 298, 308, 308, 373, 396, 414, 445, 537, 550], "ζ = 1/8*": [28, 39, 81, 86, 151, 219, 238, 248, 286, 300, 309, 312, 375, 392, 418, 445, 536, 549], "ζ = 1/4*": [56, 76, 118, 135, 152, 199, 204, 230, 287, 310, 315, 316, 378, 386, 427, 446, 527, 541], "ζ = 3/8*": [81, 105, 121, 131, 153, 184, 190, 212, 310, 313, 313, 326, 381, 384, 439, 446, 514, 522], "ζ = 1/2": [93, 93, 116, 116, 172, 172, 198, 198, 310, 310, 331, 331, 383, 383, 446, 446, 507, 507]}, "(0, 0, ζ)": {"ζ = 0": [0, 0, 0, 61, 159, 224, 224, 259, 291, 291, 308, 308, 396, 414, 445, 445, 514, 537], "ζ = 1/8*": [43, 43, 84, 92, 182, 216, 216, 256, 282, 282, 320, 320, 398, 415, 440, 440, 511, 533], "ζ = 1/4*": [87, 87, 127, 175, 200, 200, 232, 247, 262, 262, 342, 342, 399, 418, 428, 428, 501, 522], "ζ = 3/8*": [134, 134, 169, 187, 187, 229, 229, 230, 245, 281, 362, 362, 393, 413, 415, 415, 494, 508], "ζ = 1/2": [167, 167, 188, 188, 194, 194, 204, 204, 289, 289, 370, 370, 396, 396, 409, 409, 497, 497]}}, "density_of_states": {"bin_width_cm-1": 40, "percent_of_modes": [0, 1, 6, 11, 12, 12, 6, 8, 7, 13, 7, 5, 7, 4]}, "mean_frequency_cm-1": 292, "mean_frequency_by_element_cm-1": {"Ni": 239, "F": 319}, "debye_temperature_of_the_mean_frequency_K": 561, "widest_gap_cm-1": 0, "zero_point_energy_meV_per_atom": 54.4, "vibrational_free_energy_meV_per_atom": {"50 K": 54, "100 K": 53, "200 K": 43, "298 K": 25, "600 K": -69, "1000 K": -251}, "vibrational_entropy_J_per_K_mol_atoms": {"50 K": 1.0, "100 K": 4.7, "200 K": 13.8, "298 K": 21.5, "600 K": 37.3, "1000 K": 49.6}, "isochoric_heat_capacity_J_per_K_mol_atoms": {"50 K": 2.7, "100 K": 8.9, "200 K": 17.3, "298 K": 20.8, "600 K": 23.8, "1000 K": 24.5}, "isochoric_specific_heat_at_298_K_J_per_g_K": 0.645, "mean_on_site_force_constant_N_per_m": {"Ni": 238, "F": 133}, "rms_displacement_along_one_axis_at_298_K_Å": {"Ni": 0.072, "F": 0.095}, "rms_displacement_along_one_axis_at_0_K_Å": {"Ni": 0.039, "F": 0.059}, "rms_displacement_by_axis_at_298_K_Å": {"Ni": {"c": 0.067, "perpendicular to c": 0.074}, "F": {"c": 0.083, "perpendicular to c": 0.101}}}, "measured": ["The measured heat capacity is 21.37 J/(K·mol of atoms), at 298.15 K (quoted by the CRC Handbook of Chemistry and Physics, 2000).", "The measured standard entropy is 24.53 J/(K·mol of atoms), at 298.15 K (quoted by the CRC Handbook of Chemistry and Physics, 2000).", "A measured heat capacity is at constant pressure, and so tends to lie above one at constant volume. It also includes any share of the spins and of the conduction electrons.", "A measured entropy includes any share of the spins and of the conduction electrons, and what expansion adds, which a value at a fixed volume leaves out.", "Measured: Debye temperature 461.9 K (rutile, 300 K, from elastic constants, from Hill average sound velocities at room temperature, ultrasonic pulse).", "Measured: Debye temperature 459 K (single crystal, from elastic constants).", "Measured: heat capacity 15.31 cal/(mol K) (298 K).", "Measured: heat capacity 64.181 J/(mol K), or 21.394 J/(K·mol of atoms) (298 K).", "Measured: heat capacity 64.181 J/(mol K) (298 K).", "Measured: standard entropy 17.59 cal/(mol K) (298 K).", "Measured: standard entropy 73.6 J/(mol K) (298 K).", "Measured: standard entropy 73.59 J/(mol K) (298.15 K, evaluated compilation)."], "structure": {"cell": {"a": 4.663, "c": 3.073}, "sites": [["Ni", "2a", 0, 0, 0], ["F", "4f", 0.303, 0.303, 0]], "relaxed_in": "r²SCAN+U (U = 2.4 eV on Ni)", "starting_structure": "a measured one from the Crystallography Open Database"}, "ground_state": {"method": "r²SCAN+U", "program": "dft", "energy_above_hull_meV_per_atom": 0, "magnetic_order": "antiferromagnetic"}, "notes_on_the_results": {"notes": ["The zone's boundary is listed only where a wave doubles the cell. The softest mode there has 74% of its kinetic energy on Ni and 26% on F, and moves the atoms mostly perpendicular to c. Ni moves furthest.", "The spectrum has no gap wider than 6 cm⁻¹.", "The forces are those of its calculated antiferromagnetic order at 0 K."]}, "run_times": {"this_property": ["r²SCAN+U single point, 17 runs (spin-polarised): from 12 s (6 atoms, 128 k-points) to 57 s (12 atoms, 4×4×4 k-mesh) on 4 vCPUs (AMD EPYC), summing to 10 min.", "r²SCAN+U single point, 6 runs (24 atoms, 32 k-points, spin-polarised): 16 to 24 s each on 16 vCPUs (AMD EPYC), summing to 2.0 min.", "PBEsol+U single point, 2 runs (6 atoms, spin-polarised): 7 s (128 k-points) and 11 s (512 k-points) on 4 vCPUs (AMD EPYC).", "PBEsol+U relaxation (6 atoms, 128 k-points, spin-polarised, 5 steps): 10 s on 4 vCPUs (AMD EPYC).", "PBEsol+U single point with band energies, 2 runs (6 atoms, 512 k-points, spin-polarised): 10 s (bands at 36 k-points) and 14 s (bands at 166 k-points) on 4 vCPUs (AMD EPYC).", "PBEsol+U DFPT permittivity and Born charges with their ground state (6 atoms, 128 k-points, spin-polarised): 58 s on 4 vCPUs (AMD EPYC).", "phonopy, phonon spectrum and thermal properties from given force constants (6 atoms): 2 s on 4 vCPUs (AMD EPYC).", "phonopy, phonon density of states from given force constants (6 atoms): 2 s on 4 vCPUs (AMD EPYC).", "phonopy, phonon dispersion from given force constants (6 atoms): 2 s on 4 vCPUs (AMD EPYC).", "Together these used 80 vCPU-minutes."]}}